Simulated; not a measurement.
{"formula": "PuRuB4", "space_group": "Cmmm", "property": "relaxed structure and formation energy", "method": {"name": "r²SCAN", "program": "dft", "known_error": "On compounds of Pa to Cm in our tests, with or without rVV10, it missed over 50 measured formation enthalpies by 0.07 to 0.08 eV per atom and 147 volumes by 2.2% on average."}, "notes": ["A learned potential took the relaxation's first steps, and DFT finished it. No distortion of lower symmetry was looked for, except any that an order of spins or orbitals brings, so the crystal may be unstable against one.", "The values with spin–orbit coupling rest on a further run, with no atom moved and the spins started along c. All the others leave it out. With Pa to Cm we haven't tested the coupling's effect on the formation energy, which can differ much between functionals.", "The hull is built from a list of measured and predicted phases of these elements, in the same method. Most of those were relaxed by a learned potential and then loosely by DFT, which in a few left the potential's cell as it was.", "In our tests the cohesive energies of 22 transition metals missed by 0.4 eV per atom on average, and a compound carries its elements' errors in proportion.", "In our tests the cohesive energies of Th to Cm missed by up to 1 eV per atom.", "The density takes Pu's mass number as 244.", "The states at the Fermi level are averaged over about 0.1 eV.", "A label such as B1 counts that element's sites, in the structure's order.", "A partly filled 5f shell has several states in r²SCAN, and a calculation can end in one that is up to 0.1 eV per atom above the lowest, with another gap and another ranking of the magnetic orders. In our tests, r²SCAN's volumes for metals with moments on plutonium ran from 6% too small to 10% too large.", "The moments on plutonium are the spins alone, without the orbital moment, which opposes the spin and is usually as large or larger. The real moments on plutonium, and their order, may be quite different, and in many such metals they vanish. With five 5f electrons plutonium's real moment is about 1 μB at most, and with six it is zero, so a larger spin here doesn't mean a larger real moment.", "Plutonium has no stable isotope, so this crystal is radioactive.", "DFT can miss strong correlation in the 5f bands of plutonium, so the real states at the Fermi level may be quite different.", "r²SCAN can give a metal moments that are too large, or that the real one lacks, and can choose the wrong order."], "values": {"formation_energy_eV_per_atom": -0.612, "energy_above_hull_meV_per_atom": 0, "cohesive_energy_eV_per_atom": 6.33, "band_gap_eV": 0.0, "states_at_fermi_level_per_eV_per_atom": 0.34, "unenhanced_sommerfeld_coefficient_mJ_per_K2_per_mol_of_atoms": 0.8, "density_g_per_cm3": 10.48, "volume_Å3_per_atom": 10.26, "magnetic_order": "antiferromagnetic", "kind_of_order_is_decided_in_this_method": true, "net_moment_μB_per_formula_unit": 0.0, "formation_energy_with_spin_orbit_eV_per_atom": -0.627, "band_gap_with_spin_orbit_eV": 0.0, "states_at_fermi_level_with_spin_orbit_per_eV_per_atom": 0.34, "dimensions_of_bonding": 3, "is_polar": false, "nearest_neighbours_Å": {"B–B": 1.73, "Ru–B": 2.26, "Pu–B": 2.65}, "neighbours": {"Pu": "14 B (2 at 2.65, 8 at 2.74 and 4 at 2.76 Å), 4 Ru (2 at 3.00 and 2 at 3.14 Å) and 2 Pu at 3.54 Å", "Ru": "10 B (2 at 2.26, 4 at 2.33 and 4 at 2.39 Å), 1 Ru at 2.71 Å and 4 Pu (2 at 3.00 and 2 at 3.14 Å)", "B1": "3 B (1 at 1.84 and 2 at 1.87 Å), 2 Ru at 2.26 Å and 4 Pu at 2.74 Å", "B2": "3 B (1 at 1.73 and 2 at 1.75 Å), 4 Ru at 2.39 Å and 2 Pu at 2.65 Å", "B3": "3 B (1 at 1.75, 1 at 1.79 and 1 at 1.87 Å), 2 Ru at 2.33 Å and 4 Pu (2 at 2.74 and 2 at 2.76 Å)"}, "lowest_mixture_of_other_formulas": [{"formula": "PuB4", "space_group": "P4/mbm", "share_of_atoms": 0.625, "formation_energy_eV_per_atom": -0.605, "structure_is_from": "the Materials Project"}, {"formula": "PuRu4B4", "space_group": "I4_1/acd", "share_of_atoms": 0.375, "formation_energy_eV_per_atom": -0.483, "structure_is_from": "the Materials Project"}], "energy_above_that_mixture_meV_per_atom": -53}, "structure": {"cell": {"a": 7.376, "b": 9.43, "c": 3.539}, "sites": [["Pu", "4i", 0, 0.1994, 0], ["Ru", "4g", 0.3161, 0, 0], ["B", "4h", 0.1248, 0, 0.5], ["B", "4j", 0, 0.4084, 0.5], ["B", "8q", 0.2211, 0.3423, 0.5]], "relaxed_in": "r²SCAN", "before_relaxation": {"source": "a calculated one from the Materials Project", "space_group": "Cmmm", "cell": {"a": 7.382, "b": 9.44, "c": 3.537}, "sites": [["Pu", "4i", 0, 0.1999, 0], ["Ru", "4g", 0.3156, 0, 0], ["B", "4h", 0.1253, 0, 0.5], ["B", "4j", 0, 0.4089, 0.5], ["B", "8q", 0.2212, 0.3425, 0.5]]}}, "notes_on_the_results": {"notes": ["The formation energy is relative to distorted δ-Pu (not its usual form, antiferromagnetic in r²SCAN, unlike the real metal), hcp Ru and α-rhombohedral B.", "Another structure of this formula, one from the Materials Project in space group Pbam, lies 5 meV per atom above the crystal, which counts as a tie, and has nearly the same volume.", "The relaxed crystal is itself among the listed phases, one from the Materials Project, and the Materials Project or the COD lists a sample in its space group."]}, "run_times": {"relaxation_and_ground_state": ["r²SCAN single point (12 atoms, 72 k-points, spin-polarised): 25 s on 4 vCPUs (AMD EPYC).", "r²SCAN single point, 16 runs (spin-polarised): from 12 s (12 atoms, 384 k-points, light settings) to 43 s (24 atoms, 224 k-points, light settings) on 16 vCPUs, summing to 6.6 min.", "r²SCAN relaxation, 2 runs (spin-polarised): 66 s (12 atoms, 300 k-points, 7 steps) and 70 s (24 atoms, 150 k-points, 6 steps) on 16 vCPUs (AMD EPYC).", "r²SCAN single point with band energies (24 atoms, 392 k-points, bands at 172 k-points, spin-polarised): 55 s on 16 vCPUs (AMD EPYC).", "r²SCAN single point with density of states (24 atoms, 84 k-points, 672-point k-mesh for the density of states, spin-polarised): 25 s on 16 vCPUs (AMD EPYC).", "r²SCAN+SOC single point with density of states (24 atoms, 84 k-points, 672-point k-mesh for the density of states): 5.9 min on 16 vCPUs (AMD EPYC).", "Together these used 4.3 vCPU-hours."]}}